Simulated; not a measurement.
{"formula": "Pb6In10S21", "space_group": "C2/m", "property": "Bader charges", "method": {"name": "r²SCAN, with Bader's analysis of the density", "program": "our DFT code", "known_error": "In our tests on over 100 crystals, our DFT code's and VASP's mean charges of an element differed by 0.01 e in the median, and by about 0.3 e at most, in perchlorates, where our DFT code's match a calculation with all the electrons."}, "notes": ["Sites are numbered by element in the order of the structure's list, and are given only where an element's atoms differ by 0.05 e or more.", "A Bader charge is not an oxidation state: in a salt it's usually smaller, and in an alloy it also counts how the atoms share the space.", "Our own script averages the atoms' charges, and gives any maximum of the density on a bond between two like atoms of a non-metal or metalloid to those atoms.", "The values leave out spin–orbit coupling."], "caution": "The crystal's structure or ground state is in some doubt; see the notes after the results.", "values": {"mean_charges_e": {"Pb": 1.12, "In": 1.43, "S": -1.0}, "charges_of_unlike_sites_e": {"S1": -1.12, "S2": -1.01, "S3": -0.97, "S4": -0.98, "S5": -1.07, "S6": -0.99, "S7": -0.99, "S8": -1.0, "S9": -0.98, "S10": -0.95, "S11": -1.02}, "mean_basin_volumes_Å3": {"Pb": 23.7, "In": 15.4, "S": 26.3}}, "structure": {"cell": {"a": 27.788, "b": 3.878, "c": 15.84, "beta": 95.57}, "sites": [["Pb", "4i", 0.0491, 0, 0.4283], ["Pb", "4i", 0.0753, 0, 0.7053], ["Pb", "4i", 0.1361, 0, 0.2407], ["In", "4i", 0.1, 0, 0.9809], ["In", "4i", 0.2151, 0, 0.6913], ["In", "4i", 0.2639, 0, 0.108], ["In", "4i", 0.3122, 0, 0.5161], ["In", "4i", 0.4866, 0, 0.8721], ["S", "2a", 0, 0, 0], ["S", "4i", 0.0263, 0, 0.2351], ["S", "4i", 0.1509, 0, 0.5637], ["S", "4i", 0.1955, 0, 0.9751], ["S", "4i", 0.2361, 0, 0.4021], ["S", "4i", 0.2811, 0, 0.8128], ["S", "4i", 0.3271, 0, 0.2398], ["S", "4i", 0.3817, 0, 0.6336], ["S", "4i", 0.3981, 0, 0.905], ["S", "4i", 0.4215, 0, 0.126], ["S", "4i", 0.4657, 0, 0.4052]], "relaxed_in": "r²SCAN", "starting_structure": "a measured one from the Crystallography Open Database"}, "ground_state": {"method": "r²SCAN", "program": "our DFT code", "energy_above_hull_meV_per_atom": 2, "magnetic_order": "none"}, "notes_on_the_results": {"notes": ["The remaining notes are on the crystal's structure and ground state.", "Spin–orbit coupling narrows the gap in r²SCAN little, if at all. In our tests on such compounds of Pb, Bi or Po, that gap was typically 20 to 30% narrower than HSE06's, which may itself be too wide."]}, "run_times": {"this_property": ["Our DFT code, r²SCAN single point with Bader charges (37 atoms, 60 k-points): 19 s on 16 vCPUs (AMD EPYC)."]}}